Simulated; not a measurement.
{"formula": "CsRbCl6", "space_group": "P2/m", "property": "band gap", "method": {"name": "HSE06, without phonons or spin–orbit coupling, but for the values that name the coupling", "program": "dft", "known_error": "In our tests on 150 semiconductors to which it gave 1 to 4 eV, HSE06 missed the measured gap by 0.3 eV on average, and was up to about 1 eV too narrow in ionic ones."}, "notes": ["HSE06's band edges were sought on its k-mesh, at points where the ground state's bands lie at or near their edges, and where its own levels pointed to a narrower gap. So a place that symmetry doesn't fix is usually taken from those bands, and is only rough.", "Coordinates of k are in the reciprocal axes of the conventional cell.", "The remaining notes are on the crystal's structure and ground state.", "DFT overbinds the Cl₃⁻ ion. In our test of the free ion, Cl⁻ and Cl₂ bind by 1.07 eV in CCSD(T), but by 1.50 in r²SCAN and 1.29 in HSE06. So a crystal that holds it can seem more stable than it is, by about that difference for each ion. In our tests on three salts of Br₃⁻ and I₃⁻, which are measured from the solid halogens, r²SCAN and HSE06 differed by under 0.1 eV, against 0.6 to 0.7 for those of F₃⁻."], "structure": {"cell": {"a": 5.106, "b": 5.981, "c": 7.897, "beta": 104.02}, "sites": [["Cs", "1a", 0, 0, 0], ["Rb", "1h", 0.5, 0.5, 0.5], ["Cl", "1c", 0, 0, 0.5], ["Cl", "1e", 0.5, 0.5, 0], ["Cl", "2m", 0.412, 0, 0.6973], ["Cl", "2n", 0.0995, 0.5, 0.7891]], "relaxed_in": "r²SCAN+rVV10", "starting_structure": "a calculated one from the Open Quantum Materials Database"}, "values": {"band_gap_eV": 3.73, "gap_type": "indirect", "valence_top_at": "zone-boundary point k = (0.5, 0.5, 0)", "conduction_bottom_at": "near k = (0.14, 0.03, 0.31)", "least_direct_gap_eV": 3.82, "least_direct_gap_at": "near k = (0.33, 0, −0.04)", "band_gap_with_spin_orbit_eV": 3.73}, "ground_state": {"method": "r²SCAN+rVV10", "program": "dft", "energy_above_hull_meV_per_atom": 10, "band_gap_eV": 2.68, "magnetic_order": "none"}, "notes_on_the_results": {"notes": ["Spin–orbit coupling doesn't change the gap in r²SCAN on this structure, and so is taken not to change HSE06's.", "The remaining notes are on the crystal's structure and ground state.", "The crystal's relaxation began in space group P-1 with 8 atoms in the primitive cell, and ended within 0.03 Å of the higher symmetry of space group P2/m."]}, "run_times": {"this_property": ["HSE06 single point with band energies (8 atoms, 48 k-points, bands at 10 k-points): 19 s on 16 vCPUs (Intel Xeon).", "r²SCAN single point (8 atoms, 48 k-points): 4 s on 4 vCPUs (AMD EPYC).", "r²SCAN single point (8 atoms, 192 k-points): 8 s on 16 vCPUs (Intel Xeon).", "r²SCAN single point with band energies (8 atoms, 48 k-points, bands at 155 k-points): 7 s on 16 vCPUs (Intel Xeon).", "r²SCAN single point with band energies, 2 runs (8 atoms, 48 k-points): 7 s (bands at 75 k-points) and 9 s (bands at 83 k-points) on 4 vCPUs (AMD EPYC).", "r²SCAN+SOC single point with band energies (8 atoms, 48 k-points, with a search for the band edges over many further k-points): 11 s on 16 vCPUs (Intel Xeon).", "Together these used 13 vCPU-minutes.", "Of these, the runs added for a study of the band edges with spin–orbit coupling (methods run: r²SCAN, r²SCAN+SOC) used 8.3 vCPU-minutes.", "A calculation may also rest on runs that weren't added for it."]}}